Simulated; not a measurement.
{"property": "migration barrier of a dopant or an impurity", "host": "BeO", "host_structure": "wurtzite", "guest": "H", "defect": "interstitial H", "charge": 1, "unpaired_electrons": 0, "choice_of_charge": "A rough first look in r²SCAN tried the charges +1 and −1. This one was taken as the lowest of those over part of the gap. It needn't be the stable one at a given Fermi level.", "definition": "The highest point of the lowest path that was found on which the guest can travel without end in at least one direction, counted from the defect's lowest form (a form is a relaxed local minimum), at a fixed charge and spin. As for diffusion in equilibrium, the path needn't pass through that form, though a guest that starts there has to get out of it first. The guest may take a host atom's site while that atom stays beside it (within 3.3 Å for the lowest form, unless the path has a lower one, and about 4.6 Å on the way, or 0.3 Å more in the larger cell). It leaves out the energy to form the defect, and any trapping at others.", "method": "Plane-wave PAW DFT in our DFT code, on the host's r²SCAN lattice, with the supercell fixed and all atoms free. Forms were relaxed from many starts and joined by climbing-image elastic bands, in r²SCAN at 420 eV, in 144 sites with one mean-value k-point. The search then went on from its low forms and hops in 432 sites with the Γ point. In all it took 65 relaxations and 53 bands in r²SCAN. r²SCAN's barrier is from single points on the deciding structures, at 520 eV with one mean-value k-point. HSE06's adds to each of those the change from r²SCAN to HSE06 in the 144-site cell, where both relaxed the forms and the bands. HSE06 had no search of its own. The barrier has no spin polarisation. Single points at 420 eV, with the searches' k-points, then tested the lowest form and the highest saddle against r²SCAN's triplet and, if that lay under 2.5 eV above, against a start with opposite spins. Warnings about magnetism can come from those. A charged cell has a uniform background, and no correction, which would nearly cancel in a barrier. There is no zero-point, thermal, spin–orbit or added dispersion term.", "known_errors": "Against measured barriers of interstitials, r²SCAN missed 13 in covalent semiconductors, mostly silicon, by 0.11 eV on average (at worst 0.75 too low); 5 of H, Li and He in TiO₂, SnO₂ and In₂O₃ by 0.42 eV on average (at worst 1.15 too low); and 10 loosely measured ones, most in nitrides, by 0.43 eV on average (at worst 1.15 too low). HSE06 did about as well. None was of a halogen or in HfO₂, ZrO₂ or Al₂O₃, and a measured barrier can include trapping or be along a harder direction. The search can miss a lower form or path. A second one, with other random starts and twice the effort, moved 3 of 97 barriers by over 0.1 eV. VASP, on the same structures, came within 0.02 eV of 18 r²SCAN barriers of closed-shell defects in hosts with a gap, on average, and 0.11 at worst.", "migration_barrier_eV": {"r2SCAN": 0.72, "HSE06": 0.77}, "r2SCAN_barrier_is_for_travel": "within the (0 0 1) plane", "directions": {"about": "These are r²SCAN's as relaxed, and those by extent count from form A. Directions and planes are in the conventional cell, and stand for their equivalents, which together may span more dimensions than one path does. All but the lowest had a lighter search, and so are upper bounds.", "r2SCAN_barriers_by_extent_of_travel_eV": {"within the (0 0 1) plane": 0.72, "in all three dimensions": 0.85}}, "path": {"about": "Structures and energies here are r²SCAN's as relaxed, before the final single points, and energies count from form A. A letter stands for all of a form's copies by symmetry, and a hop may be taken either way. Up to five of the lowest forms are listed, with those on the path. Other atoms than those named may lie well off their sites.", "forms": {"A": {"r2SCAN_energy_eV": 0.0, "is": "H 0.8 Å from a site of O, with a displaced Be atom 1.8 Å from it. Nearest to the guest are 1 O at 0.96 Å and 1 Be at 1.78 Å."}, "B": {"r2SCAN_energy_eV": 0.44, "is": "H between the sites. Nearest to the guest are 1 O at 0.99 Å, 2 Be at 1.76 to 1.78 Å and 2 O at 1.82 to 1.85 Å."}, "C": {"r2SCAN_energy_eV": 0.54, "is": "H 0.8 Å from a site of O. Nearest to the guest are 1 O at 0.97 Å, 1 Be at 1.67 Å and 1 O at 1.80 Å."}}, "hops": [{"hop": 1, "between": ["B", "A"], "largest_moves": "H by 1.2 Å", "r2SCAN_energies_along_it_eV": [0.44, 0.48, 0.31, 0.05, 0.0]}, {"hop": 2, "between": ["B", "B"], "largest_moves": "H by 0.8 Å", "r2SCAN_energies_along_it_eV": [0.44, 0.49, 0.72, 0.49, 0.44], "is_the_highest": true}], "a_sequence_of_hops_that_repeats": [1, 2, 1], "at_the_highest_saddle": "Nearest to the guest are 2 O at 1.23 Å, 1 Be at 1.53 Å, 4 Be at 2.06 to 2.08 Å and 1 O at 2.10 Å."}, "r2SCAN_as_relaxed_by_sites_in_the_supercell_eV": {"144": 0.73, "432": 0.72, "144, for the larger cell's form and saddle": 0.73}, "structures": {"about": "The cells are the host's r²SCAN ones. The atoms are those within 4.5 Å of the guest, in Å from it, as r²SCAN relaxed them. The saddle needn't lie beside the lowest form.", "space_group": "P6_3mc (186)", "conventional_cell_ang": [[2.69, 0.0, 0.0], [-1.345, 2.33, 0.0], [0.0, 0.0, 4.37]], "supercell_ang": [[0.0, 13.979, 0.0], [-12.106, 6.99, 0.0], [0.0, 0.0, 17.479]], "lowest_form": ["H 0.00 0.00 0.00", "O -0.01 0.00 0.96", "Be -0.01 0.00 -1.78", "Be 1.41 0.82 1.37", "Be -0.01 -1.63 1.37", "Be -1.42 0.82 1.37", "O 1.34 0.78 -1.48", "O -0.01 -1.56 -1.48", "O -1.36 0.78 -1.48", "O 2.67 0.01 0.76", "O 1.33 -2.32 0.76", "O 1.34 2.32 0.76", "O -1.34 -2.32 0.76", "O -1.35 2.32 0.76", "O -2.69 0.01 0.76", "Be 2.69 0.00 -0.89", "Be 1.35 -2.33 -0.89", "Be 1.33 2.34 -0.89", "Be -1.36 -2.33 -0.89", "Be -1.35 2.34 -0.89", "Be -2.70 0.00 -0.89", "O 1.35 0.79 2.98", "Be 2.68 -1.55 1.31", "O -0.01 -1.56 2.98", "O -1.36 0.79 2.98", "Be -0.01 3.11 1.31", "Be -2.70 -1.55 1.31", "O 2.68 -1.55 -1.43", "O -0.01 3.10 -1.43", "O -2.69 -1.55 -1.43", "O -0.01 0.00 -3.50", "Be -0.01 0.00 3.52", "Be 1.44 0.84 -3.14", "Be -0.01 -1.67 -3.14", "Be -1.46 0.84 -3.14", "O 2.68 -1.55 2.95", "O -0.01 3.11 2.95", "O -2.70 -1.55 2.95", "Be 4.04 0.78 1.30", "Be 1.34 -3.89 1.30", "Be 2.69 3.12 1.30", "Be -1.36 -3.89 1.30", "Be -2.71 3.12 1.30", "Be -4.05 0.78 1.30", "O 4.02 0.78 -1.42", "O 1.34 -3.88 -1.42", "O 2.68 3.11 -1.42", "O -1.35 -3.88 -1.42", "O -2.69 3.11 -1.42", "O -4.04 0.78 -1.42", "Be 2.70 -1.56 -3.08", "Be -0.01 3.13 -3.08", "Be -2.71 -1.56 -3.08", "Be 2.69 0.00 3.50", "Be 1.35 -2.33 3.50", "Be 1.34 2.35 3.50", "Be -1.36 -2.33 3.50", "Be -1.36 2.34 3.50", "Be -2.71 0.00 3.50"], "highest_saddle": ["H 0.00 0.00 0.00", "O -1.20 -0.23 0.15", "O 1.20 -0.23 0.15", "Be 0.00 -1.26 0.87", "Be 1.35 1.36 0.75", "Be -1.35 1.36 0.75", "Be 1.35 -0.27 -1.56", "Be -1.35 -0.27 -1.56", "O 0.00 2.09 0.18", "O 0.00 -1.06 -2.03", "Be 0.00 2.08 -1.49", "O 0.00 -1.08 2.41", "O 0.00 -2.65 0.19", "O -1.34 1.29 -2.01", "O 1.34 1.29 -2.01", "O 1.34 1.28 2.37", "O -1.34 1.28 2.37", "Be 0.00 -2.62 -1.49", "Be 2.73 -1.08 0.74", "Be -2.73 -1.08 0.74", "Be 1.35 -0.27 2.93", "Be -1.35 -0.27 2.93", "O 2.69 2.06 0.18", "O -2.69 2.06 0.18", "O 2.69 -1.05 -2.00", "O -2.69 -1.05 -2.00", "Be 0.00 2.07 2.92", "Be 2.69 2.06 -1.48", "Be -2.69 2.06 -1.48", "O 2.68 -1.05 2.36", "O -2.68 -1.05 2.36", "Be 0.00 3.64 0.72", "O 2.68 -2.60 0.18", "O -2.68 -2.60 0.18", "Be 1.36 -3.42 0.73", "Be -1.36 -3.42 0.73", "Be 0.00 -1.06 -3.69", "Be 0.00 -2.65 2.95", "O 4.01 -0.27 0.18", "O -4.01 -0.27 0.18", "Be 2.69 -2.61 -1.48", "Be -2.69 -2.61 -1.48", "Be 1.35 1.29 -3.67", "Be -1.35 1.29 -3.67", "O 0.00 3.62 -2.01", "O -1.34 -3.38 -2.00", "O 1.34 -3.38 -2.00", "Be -4.04 1.29 0.72", "Be 4.04 1.29 0.72", "Be 4.04 -0.27 -1.48", "Be -4.04 -0.27 -1.48", "O 0.00 3.61 2.37", "O 1.34 -3.39 2.37", "O -1.34 -3.39 2.37", "O 1.35 -0.27 -4.19", "O -1.35 -0.27 -4.19", "Be 2.70 2.07 2.91", "Be -2.70 2.07 2.91"]}, "warnings_in_any_run_including_those_set_aside": {"cutoff_below_recommended": "The cutoff of 420 eV is below the recommended 500 eV.", "neb_end_point": "The last end point is at least 0.443 eV higher than another geometry on the same side of the energy maximum, so the barrier from this end point is underestimated.", "lost_moment": "An atom or the cell lost its initial magnetic moment."}, "run_times": ["a first look at one charge, with several r²SCAN relaxations side by side, in our DFT code (145 atoms): 129 s on 16 vCPUs (AMD EPYC).", "a stretch of the search, which is many r²SCAN relaxations and elastic bands, in our DFT code, 2 runs (145 to 433 atoms): 1,263 to 3,356 s each on 16 vCPUs (AMD EPYC).", "r²SCAN single point, in our DFT code, 2 runs (145 atoms): 18 to 19 s each on 16 vCPUs (AMD EPYC).", "r²SCAN single point, at the higher cutoff and on the finer mesh, in our DFT code, 3 runs (433 atoms): 63 to 74 s each on 16 vCPUs (AMD EPYC).", "relaxations in r²SCAN and then in HSE06, in our DFT code (145 atoms): 79 s on 16 vCPUs (AMD EPYC).", "elastic bands in r²SCAN and then in HSE06, with their ends' relaxations, in our DFT code, 2 runs (145 atoms): 241 to 440 s each on 16 vCPUs (AMD EPYC).", "HSE06 single point, in our DFT code (145 atoms): 46 s on 16 vCPUs (AMD EPYC).", "r²SCAN single points that test a closed shell against spin-polarised states, in our DFT code, 3 runs (145 to 433 atoms): 40 to 210 s each on 16 vCPUs (AMD EPYC)."]}